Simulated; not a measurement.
{"formula": "Zr5PdSb3", "space_group": "P6_3/mcm", "property": "optical response and colour of a metal", "method": {"name": "r²SCAN", "program": "dft", "known_error": "In our tests on 21 metals, its reflectance near 633 nm missed the measured one by 4 percentage points in the median, but by 19 to 28 in copper, TiN and AuAl₂, and in an earlier test by 38 in VN."}, "notes": ["The spectrum is that of independent particles, without local fields or spin–orbit coupling. The free electrons' damping isn't calculated, but taken as 0.1 eV. The transitions between bands are smeared by 0.1 eV, and their lifetimes, which would smooth peaks and dips, are left out.", "A reflectance is a flat surface's at normal incidence, and the colour is that of its mirror reflection in daylight. They and ε are means over polarisations. The film is free-standing and has that mean ε, and the sunlight is AM1.5G. The sphere is far smaller than the wavelength, and a value for a range is a mean over photon energy.", "The lowest plasmon is taken as the first energy at which ε₁ rises through zero with an ε₂ under 2, or under 5 if that zero is sharp. The strongest peak of energy loss can lie far higher. Over 8 eV ε₁ often grazes zero, so the plasmon can be many eV wide, and another zero could have counted. Its energy hasn't been tested against measurement."], "values": {"unscreened_plasma_energy_of_free_electrons_eV": 2.77, "least_unscreened_plasma_energy_over_polarisations_eV": 1.91, "polarisation_of_plasmon_and_onset": "along c", "lowest_plasmon_eV": 16.72, "interband_onset_eV": null, "reflectance_percent": {"450 nm": 42, "550 nm": 49, "633 nm": 53, "650 nm": 53}, "permittivity_at_633_nm": {"ε1": 0.3, "ε2": 20}, "interband_ε2": {"0.5 eV": 70, "0.75 eV": 47, "1 eV": 33, "1.25 eV": 27, "1.5 eV": 19, "2 eV": 19, "3 eV": 12, "5 eV": 14}, "colour_CIELAB": {"L*": 75, "a*": 1, "b*": 7, "C*": 7}, "sunlight_absorbed_by_an_opaque_piece_percent": 46, "daylight_through_a_10_nm_film_percent": 28, "width_of_hyperbolic_range_eV": 0.0, "absorption_of_a_small_sphere_in_water_um2_per_um3": {"400 to 700 nm": 15, "700 to 1350 nm": 5.5}, "mean_interband_ε2_from_800_to_2500_nm": 37}, "structure": {"cell": {"a": 8.698, "c": 5.822}, "sites": [["Zr", "4d", "1/3", "2/3", 0], ["Zr", "6g", 0.2713, 0, 0.25], ["Pd", "2b", 0, 0, 0], ["Sb", "6g", 0.6166, 0, 0.25]], "relaxed_in": "r²SCAN", "starting_structure": "a calculated one from the Open Quantum Materials Database"}, "ground_state": {"method": "r²SCAN", "program": "dft", "energy_above_hull_meV_per_atom": 0, "magnetic_order": "none"}, "notes_on_the_results": {"notes": ["The free electrons' plasma energy is 2.77 eV (1.9 across c and 4.0 along c). The plasmon is given for light polarised along c, where the crystal conducts best. That polarisation's ε₁ first rises through zero at 1.94 eV, but with an ε₂ of 15 that is too damped to count as a plasmon. The lowest zero that is sharp, or has little loss, is the plasmon at 16.72 eV.", "Up to 8 eV, the mean ε₂ of the transitions between bands has a local peak of 15 at 4.7 eV. For light polarised along c, the ε₂ of the transitions between bands is already over 1 at 0.3 eV, the lowest energy that is looked at, so no onset is given. A clear window, in which it stays under 1 just above the plasmon, is looked for only where the plasmon lies under 5 eV.", "At 633 nm, depending on the polarisation, it reflects 55% across c and 49% along c, a contrast of 6 points.", "The absorption of a small sphere of it in water has no strong, clear peak between 0.5 and 5 eV, but rises to 37 μm² per μm³ by 5 eV. The sphere's plasmon needs ε₁ near −3.5 and a small ε₂.", "From 0.3 eV, the lowest energy that is looked at, to 1.15 eV, ε₁ is negative for one polarisation and positive for another, and that is the widest of several such stretches. But to count as hyperbolic it has to be larger in size than ε₂ in both, and no such range is 0.05 eV wide. Within that stretch it comes nearest at 0.56 eV, where ε is 9.7 + 58i across c and −52 + 90i along c."]}, "run_times": {"this_property": ["r²SCAN single point with independent-particle optics (18 atoms, 200 k-points, 293 bands, k·p interpolation between the k-points): 4.6 min on 4 vCPUs (AMD EPYC)."]}}